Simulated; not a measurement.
{"title": "Diffusion of Ir through Mo₂C, by Mo vacancies", "series": ["Guests in Mo₂C, on the Mo site", "Ir in conducting carbides, on a metal's site"], "method": "Plane-wave PAW DFT in our DFT code, in a neutral periodic cell of the ideal crystal, of fixed size, at 0 K, with no zero-point energy or spin–orbit coupling. The learned potential PET-OMat-S 1.0 proposed starting structures, and gives none of the values. r²SCAN relaxed them with quicker settings: a 2×2×2 k-mesh, a smearing of 0.2 eV, coarser grids, larger cores for a host's late metals, and plane waves that fade out around 390 eV. r²SCAN's energies are single points at those structures, on a 6×6×5 mesh (interpolated from a coarser one) with that cutoff at 570 eV and a search for lower electronic and magnetic states, and are extrapolated from a smearing of 0.1 eV to none. PBEsol, RPBE and optB86b-vdW gave single points on the coarse mesh, with spin only where r²SCAN has moments and with those structures stretched to each one's own lattice, and take r²SCAN's correction for the mesh.", "search": "The potential found 51 forms and tried 142 paths between them. r²SCAN then made 17 relaxations, screened the saddles that could matter by single points, and made 19 climbing-image elastic bands, from bent starts. No saddle's vibrations were calculated. The search allows one vacancy, within 5.6 Å of the guest, and at most one host atom on a wrong site, so it leaves out clusters of vacancies. This is diffusion through the perfect lattice, while in a real film grain boundaries are often much faster.", "definitions": "The migration barrier is the highest saddle of the lowest path found on which the guest can travel without end, over the defect's lowest form. The pair has to travel as a whole, so the vacancy must also get round the guest, or leave it and come back. A binding energy is positive where the two attract. The activation energies are the highest saddle over the lone guest on its site, with and without the cost of making the vacancy, and hold at low temperature while few guests are paired. But where a vacancy costs less than the binding energy, most guests on these sites are paired in equilibrium, so the one with equilibrium vacancies counts from the pair, and equals the migration barrier. Clusters aren't allowed for. A guest that prefers another sort of site has to pay that difference too. A removed host atom goes to a reservoir at either of two limits. Each is where the host meets that pure element (body-centred cubic Mo; diamond) or, if that comes first, where the other element's vacancies cost nothing. Each method has its own limits, which are named as in r²SCAN. These are outer bounds, which ignore antisites, the host's other compounds and any that the guest would form. A relaxation volume is by how much the defect would swell the crystal at a fixed shape (which the bulk modulus also assumes), and directions are on the conventional cell's three axes.", "known_errors": "Against measurements, the main method's activation energies with equilibrium vacancies, taken at a pure element's chemical potential or midway between the two and not at these records' narrower limits, were 51% off on average (2.25 eV, and at worst 101% too high, for Mo in MoSi₂) for 10 cases in TiC, ZrC, NbC, NiAl, MoSi₂, TiSi₂, CoSi₂ and TiN, and 9 were too high. That misses our mark for the values. The other functionals erred alike. The cell's size and the search's limits explain a part. The rest, which wasn't tested, is probably that real samples are off stoichiometry, and diffuse by clusters of defects or along boundaries. So diffusion in a real film may be many decades faster. The barrier wasn't checked apart from the other terms. In tests, a final mesh 1.6 times as dense moved 9 barriers by 0.01 eV on average (0.4% of their size, and 0.03 eV at most), and 21 vacancies' formation energies by 0.03 eV on average (1.4% of their size, and 0.13 eV at most). Cells of twice the size moved 14 barriers by 0.09 eV on average (3.0% of their size, and 0.39 eV at most), and 12 vacancies' formation energies by 0.07 eV on average (2.3% of their size, and 0.29 eV at most). VASP in our DFT code's place moved 7 barriers by 0.01 eV on average (0.3% of their size, and 0.02 eV at most), and 4 vacancies' formation energies by 0.01 eV on average (0.3% of their size, and 0.02 eV at most). The search can miss a lower path or form. Of 53 routes that a test searched again, twice as hard and with other potentials, 4 ended with a saddle or a resting form over 0.1 eV lower, and 2 with one that much higher, by up to 23% of the barrier. Binding energies are less sure in proportion. The denser mesh moved 7 of them by 0.03 eV on average (9% of their size, and 0.06 eV at most), and the larger cells moved 10 by 0.04 eV (10%, and 0.14 eV at most).", "host": {"name": "Mo₂C", "structure": "anti-α-PbO₂ type", "space_group": "Pbcn (60)", "r²SCAN lattice constants, Å": [4.725, 6.052, 5.209], "r²SCAN bulk modulus, GPa": 308, "supercell": "144 sites, at least 12.05 Å from their images", "formation energy, eV per atom": {"r²SCAN": -0.17, "PBEsol": -0.2, "RPBE": -0.18, "optB86b-vdW": -0.19}, "r²SCAN mean Bader charges, e": {"Mo": 0.8, "C": -1.61}, "r²SCAN chemical potentials, in eV from the pure elements'": {"Mo-rich": {"Mo": 0.0, "C": -0.51}, "C-rich": {"Mo": -0.25, "C": 0.0}}}, "values": {"migration barrier, eV": {"r²SCAN": 2.68, "PBEsol": 2.8, "RPBE": 2.65, "optB86b-vdW": 2.7}, "vacancy's formation energy, eV": {"against pure Mo": {"r²SCAN": 2.53, "PBEsol": 2.93, "RPBE": 2.46, "optB86b-vdW": 2.77}, "Mo-rich": {"r²SCAN": 2.53, "PBEsol": 2.93, "RPBE": 2.46, "optB86b-vdW": 2.77}, "C-rich": {"r²SCAN": 2.27, "PBEsol": 2.63, "RPBE": 2.19, "optB86b-vdW": 2.49}}, "activation energy with equilibrium vacancies, eV": {"Mo-rich": {"r²SCAN": 4.72, "PBEsol": 5.28, "RPBE": 4.66, "optB86b-vdW": 5.03}, "C-rich": {"r²SCAN": 4.46, "PBEsol": 4.97, "RPBE": 4.39, "optB86b-vdW": 4.75}}, "binding energy of the lowest pair, eV": {"r²SCAN": 0.49, "PBEsol": 0.45, "RPBE": 0.44, "optB86b-vdW": 0.44}, "activation energy at a fixed concentration of vacancies, eV": {"r²SCAN": 2.19, "PBEsol": 2.35, "RPBE": 2.2, "optB86b-vdW": 2.26}, "r²SCAN binding energy of a pair 4.72 Å apart, partly with the quicker settings, eV": 0.04, "the path's highest hop that moves the guest": {"in which": "the guest moves 2.93 Å", "its top over the lowest pair, eV": {"r²SCAN": 2.36, "PBEsol": 2.46, "RPBE": 2.27, "optB86b-vdW": 2.34}}, "directions": "That barrier is for travel along [0 0 1] or any equivalent. A vacancy that goes further than 5.6 Å from the guest wasn't tried, and might open more directions at that barrier.", "migration barrier within the (0 1 0) plane or any equivalent (an upper bound), eV": {"r²SCAN": 2.84, "PBEsol": 2.88, "RPBE": 2.75, "optB86b-vdW": 2.78}, "migration barrier in all three dimensions (an upper bound), eV": {"r²SCAN": 2.89, "PBEsol": 2.9, "RPBE": 2.87, "optB86b-vdW": 2.78}, "agreement": "r²SCAN, PBEsol, RPBE and optB86b-vdW put the migration barrier from 2.65 to 2.80 eV, a spread of 6% of r²SCAN's value."}, "rates": {"about": "Each is log₁₀ of a rate in s⁻¹, as ν exp(−E/kT) with that functional's energy. ν is 4 THz, the frequency in a sine-shaped well of the limiting hop's r²SCAN height, length and mass. That leaves out the entropy and the number of equivalent hops, which can add two or more decades, and an error of 0.1 eV is 0.75 decades at 400 °C.", "one pair's passages over the highest saddle": {"100 °C": {"r²SCAN": -23.6, "PBEsol": -25.2, "RPBE": -23.1, "optB86b-vdW": -23.8}, "400 °C": {"r²SCAN": -7.4, "PBEsol": -8.4, "RPBE": -7.2, "optB86b-vdW": -7.6}, "800 °C": {"r²SCAN": 0.0, "PBEsol": -0.6, "RPBE": 0.2, "optB86b-vdW": -0.1}}}, "the lowest form, in r²SCAN": {"form": "The guest is on a site of Mo, 0.14 Å from its centre. Empty site: Mo (3.0 Å from the guest).", "guest's nearest atoms' distances, Å": {"C": [2.06, 2.09, 2.09]}, "guest's Bader charge, e": -0.23, "guest's Bader volume, Å³": 18.3, "guest's moment, μB": 0.0, "relaxation volume, Å³": -5.4, "atoms around the guest (x y z from it, Å)": "C 1.27 -1.41 -0.79; C -1.12 1.57 -0.81; C -1.10 0.09 1.78; Mo -2.31 -1.45 0.94; Mo 0.04 -1.46 -2.51; Mo 0.04 -2.92 0.08; Mo -2.36 0.11 -1.72; Mo 0.09 1.55 -2.49; Mo -2.33 1.56 0.90; Mo 2.41 0.14 -1.69; Mo 2.45 -1.42 0.92; Mo 0.04 -1.43 2.66; Mo 0.11 1.56 2.65; Mo 0.05 3.09 0.13"}, "the highest saddle, in r²SCAN": {"on a hop in which": "an atom of Mo moves 2.9 Å", "that atom's nearest atoms' distances, Å": {"C": [2.06, 2.07, 2.6], "Mo": [2.47]}, "guest's nearest atoms' distances, Å": {"C": [2.08, 2.1, 2.11], "Mo": [2.71]}, "guest's Bader charge, e": -0.35, "guest's Bader volume, Å³": 17.1, "guest's moment, μB": 0.0, "relaxation volume, Å³": -2.9, "atoms around the guest (x y z from it, Å)": "C 1.26 -1.46 -0.80; C -1.06 1.65 -0.77; C -1.08 0.14 1.80; Mo 1.71 2.09 0.14; Mo -2.29 -1.43 0.96; Mo 0.11 1.57 -2.43; Mo -2.33 0.12 -1.71; Mo 0.05 -1.46 -2.51; Mo -2.31 1.57 0.85; Mo 0.06 -2.94 0.08; Mo 2.45 -1.38 0.92; Mo 2.43 0.05 -1.71; Mo 0.05 -1.42 2.65; Mo 0.14 1.56 2.74"}, "path": {"about": "Energies here are r²SCAN's with the quicker settings, over form A, which is the lowest with the final ones. These hops can be repeated without end, and each round advances the guest by 2.6 Å along [0 0 1] on average.", "forms": {"A": {"energy, eV": 0.0, "form": "The guest is on a site of Mo, 0.14 Å from its centre. Empty site: Mo (3.0 Å from the guest)."}, "B": {"energy, eV": 0.33, "form": "The guest is on a site of Mo, 0.08 Å from its centre. Empty site: Mo (3.0 Å from the guest)."}, "C": {"energy, eV": 0.16, "form": "The guest is on a site of Mo, 0.07 Å from its centre. Empty site: Mo (4.2 Å from the guest)."}, "D": {"energy, eV": 0.36, "form": "The guest is on a site of Mo, 0.1 Å from its centre. Empty site: Mo (2.9 Å from the guest)."}, "E": {"energy, eV": 0.31, "form": "The guest is on a site of Mo, 0.05 Å from its centre. Empty site: Mo (3.0 Å from the guest)."}}, "hops": [{"from": "A", "to": "B", "in which": "an atom of Mo moves 2.9 Å", "top, eV": 2.66}, {"from": "B", "to": "C", "in which": "an atom of Mo moves 2.82 Å", "top, eV": 2.58}, {"from": "C", "to": "D", "in which": "an atom of Mo moves 2.9 Å", "top, eV": 2.61}, {"from": "D", "to": "E", "in which": "the guest moves 2.93 Å", "top, eV": 2.36}, {"from": "E", "to": "A", "in which": "an atom of Mo moves 2.84 Å", "top, eV": 2.58}]}, "run_times": ["r²SCAN relaxation of the perfect supercell, in our DFT code (144 atoms): 133 s on 16 vCPUs (AMD EPYC).", "r²SCAN single points at the full cutoff, on the fine mesh with a search for lower electronic states, and on the coarse mesh, in our DFT code, 13 runs (143 to 144 atoms): 52 to 69 s each on one H100.", "single points in PBEsol, RPBE, optB86b-vdW, in our DFT code, 4 runs (143 to 144 atoms): 12 to 101 s each on one H100.", "relaxations of a reference crystal or molecule in each functional, in our DFT code, 8 runs (1 to 12 atoms): 8 to 58 s each on 8 vCPUs (AMD EPYC, Intel Xeon).", "a search for forms and paths with the learned potential PET-OMat-S 1.0, which only proposes structures (143 atoms): 953 s on 8 vCPUs (Intel Xeon).", "a stretch of the search for the lowest path, which is many r²SCAN relaxations and elastic bands, in our DFT code (143 atoms): 667 s on one H100.", "a search for single sites' forms with the learned potential PET-OMat-S 1.0, which only proposes structures, 2 runs (143 to 144 atoms): 88 to 343 s each on 4 vCPUs (AMD EPYC, Intel Xeon).", "r²SCAN relaxations of one site, in our DFT code, 2 runs (143 to 144 atoms): 454 to 1,645 s each on 8 vCPUs (AMD EPYC, AMD EPYC 9755)."]}